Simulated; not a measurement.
{"formula": "SrMg2Zn2In2", "space_group": "R-3m", "property": "relaxed structure and formation energy", "method": {"name": "r²SCAN", "program": "dft", "known_error": "On alloys and other crystals with few anions or none in our tests, it missed measured formation enthalpies by 0.05 eV per atom and volumes by 1.5% on average. Its competing phases and elements may have used any of our builds. Put on one zero, their energies agreed within 0.13 meV per atom in nine of ten, but about one magnetic run in fifty ended in another state."}, "notes": ["A learned potential took the relaxation's first steps, and DFT finished it. No distortion of lower symmetry was looked for, except any that an order of spins or orbitals brings, so the crystal may be unstable against one.", "The hull is built from a list of measured and predicted phases of these elements, in the same method. Most of those were relaxed by a learned potential and then loosely by DFT, which in a few left the potential's cell as it was.", "The states at the Fermi level are averaged over about 0.1 eV.", "Our list of phases has no other structure of this formula, so none was compared."], "values": {"formation_energy_eV_per_atom": -0.274, "energy_above_hull_meV_per_atom": 66, "cohesive_energy_eV_per_atom": 2.12, "band_gap_eV": 0.0, "states_at_fermi_level_per_eV_per_atom": 0.26, "unenhanced_sommerfeld_coefficient_mJ_per_K2_per_mol_of_atoms": 0.62, "density_g_per_cm3": 4.87, "volume_Å3_per_atom": 24.19, "magnetic_order": "none", "dimensions_of_bonding": 3, "is_polar": false, "nearest_neighbours_Å": {"Zn–In": 2.67, "Mg–Zn": 3.01, "Sr–In": 3.53}, "neighbours": {"Sr": "6 In at 3.53 Å, 6 Zn at 3.56 Å and 2 Mg at 3.73 Å", "Mg": "3 Zn at 3.01 Å, 4 In (3 at 3.03 and 1 at 3.08 Å), 3 Mg at 3.15 Å and 1 Sr at 3.73 Å", "Zn": "3 In at 2.67 Å, 3 Mg at 3.01 Å and 3 Sr at 3.56 Å", "In": "3 Zn at 2.67 Å, 4 Mg (3 at 3.03 and 1 at 3.08 Å) and 3 Sr at 3.53 Å"}, "lowest_mixture_of_other_formulas": [{"formula": "MgZn2", "space_group": "P6_3/mmc", "share_of_atoms": 0.429, "formation_energy_eV_per_atom": -0.165, "structure_is_from": "the Materials Project"}, {"formula": "SrMg2In2", "space_group": "I4/mmm", "share_of_atoms": 0.357, "formation_energy_eV_per_atom": -0.382, "structure_is_from": "the Materials Project"}, {"formula": "SrIn2", "space_group": "P6_3/mmc", "share_of_atoms": 0.214, "formation_energy_eV_per_atom": -0.621, "structure_is_from": "the Materials Project"}], "energy_above_that_mixture_meV_per_atom": 66}, "structure": {"cell": {"a": 4.628, "c": 27.377}, "sites": [["Sr", "3a", 0, 0, 0], ["Mg", "6c", 0, 0, 0.1362], ["Zn", "6c", 0, 0, 0.4193], ["In", "6c", 0, 0, 0.2489]], "relaxed_in": "r²SCAN", "before_relaxation": {"source": "a calculated one from the Alexandria database", "space_group": "R-3m", "cell": {"a": 4.68, "c": 27.29}, "sites": [["Sr", "3a", 0, 0, 0], ["Mg", "6c", 0, 0, 0.1371], ["Zn", "6c", 0, 0, 0.4208], ["In", "6c", 0, 0, 0.2508]]}}, "notes_on_the_results": {"notes": ["The formation energy is relative to fcc Sr (ferromagnetic in r²SCAN, unlike the real metal; the moments lower that metal by about 8 meV per Sr atom), hcp Mg, hcp Zn and tetragonal In.", "No moments survive from a start with parallel spins.", "Its electrons could fill whole bands, but these overlap the next by at least 1.42 eV."]}, "run_times": {"relaxation_and_ground_state": ["The learned potential PET-MAD, first guess at the structure, which DFT may not use (7 atoms): 13 s on 4 vCPUs (Intel Xeon).", "r²SCAN single point, 4 runs (7 atoms): from 10 s (50 k-points, spin-polarised) to 13 s (578 k-points) on 4 vCPUs (AMD EPYC), summing to 45 s.", "r²SCAN relaxation (7 atoms, 256 k-points, 5 steps): 18 s on 4 vCPUs (AMD EPYC).", "r²SCAN single point with band energies (7 atoms, 338 k-points, bands at 154 k-points): 8 s on 16 vCPUs (AMD EPYC).", "Together these used 7.2 vCPU-minutes."]}}